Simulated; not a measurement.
{"formula": "BaGa2O4", "space_group": "Ama2", "property": "phonon spectrum", "method": {"name": "harmonic phonons by finite displacements in r²SCAN", "program": "The DFT code for the forces and phonopy 4.13 for the interpolation, with our own scripts for the force constants and sums", "known_error": "In our tests of r²SCAN on insulators without moments, the highest optical frequency at Γ, without any longitudinal shift, was typically 1.3% from the measured one (91 crystals) and the entropy at 298 K 1.2% (62), with nine in ten within about 6 and 4%, but one soft polar mode was 30% too low."}, "notes": ["The force constants are from frozen waves at 6 distinct wavevectors, on a superlattice that is at least 10 Å across.", "The LO–TO splitting is from Born charges and ε∞ found by perturbation theory with r²SCAN.", "The optical frequencies at Γ are without the shift of the longitudinal modes.", "The sums over the modes are given whether or not the crystal survives to each temperature, and leave out anharmonicity and thermal expansion.", "An instability between the calculated wavevectors could be missed, as could a weak one to a uniform strain.", "The Debye temperature is that of a Debye spectrum with the same mean frequency, and can lie far from the usual one, which rests on the sound waves.", "Wavevectors q are in the reciprocal axes of the conventional cell. After ≡ comes the shortest equivalent one.", "The remaining notes are on the crystal's structure and ground state.", "The gap in r²SCAN is typically 20 to 30% too narrow, by our tests."], "caution": "Some of these results are doubtful; see the notes after them.", "values": {"has_imaginary_modes": false, "highest_frequency_cm-1": 819, "optical_frequencies_at_gamma_cm-1": [32, 56, 81, 96, 96, 104, 110, 116, 125, 154, 171, 174, 206, 207, 221, 245, 254, 261, 262, 269, 283, 292, 326, 370, 402, 420, 432, 476, 488, 507, 530, 676, 676, 681, 694, 705, 763, 798, 804], "highest_longitudinal_frequency_at_gamma_cm-1": 812, "frequencies_at_zone_boundary_cm-1": {"q = (1/2, 0, 0)": [33, 33, 48, 48, 86, 86, 95, 95, 106, 106, 118, 118, 153, 153, 175, 175, 239, 239, 244, 244, 262, 262, 288, 288, 330, 330, 389, 389, 427, 427, 481, 481, 529, 529, 679, 679, 694, 694, 757, 757, 809, 809], "q = (1/2, 1/2, 1/2)": [34, 54, 74, 75, 77, 94, 96, 100, 103, 106, 132, 142, 164, 171, 172, 179, 194, 207, 209, 243, 252, 260, 287, 300, 307, 331, 374, 387, 421, 433, 503, 504, 539, 546, 673, 679, 685, 697, 749, 755, 805, 806], "q = (0, 0, 1) ≡ (0, 1, 0)": [38, 63, 71, 74, 77, 95, 112, 113, 120, 123, 137, 149, 155, 172, 173, 184, 200, 207, 231, 240, 247, 254, 260, 293, 330, 339, 364, 401, 439, 446, 459, 480, 525, 567, 670, 676, 681, 701, 738, 778, 791, 819], "q = (0, 1/2, 1/2)": [43, 65, 68, 78, 83, 88, 100, 103, 104, 109, 126, 129, 156, 160, 179, 182, 198, 214, 224, 234, 260, 261, 275, 298, 304, 330, 377, 391, 421, 433, 498, 515, 516, 561, 671, 679, 685, 703, 733, 774, 797, 808], "q = (1/2, 0, 1) ≡ (1/2, 1, 0)": [58, 58, 70, 70, 89, 89, 100, 100, 116, 116, 144, 144, 162, 162, 188, 188, 214, 214, 217, 217, 243, 243, 286, 286, 342, 342, 377, 377, 442, 442, 471, 471, 546, 546, 673, 673, 690, 690, 753, 753, 811, 811]}, "dispersion_cm-1": {"(ζ, 0, 0)": {"ζ = 0": [0, 0, 0, 46, 56, 81, 96, 96, 104, 116, 125, 133, 154, 171, 174, 206, 207, 221, 245, 254, 262, 265, 283, 292, 326, 343, 370, 402, 420, 432, 476, 488, 528, 530, 677, 681, 693, 694, 751, 763, 804, 812], "ζ = 1/4*": [22, 23, 42, 47, 65, 73, 96, 104, 105, 113, 119, 128, 155, 155, 176, 189, 219, 233, 248, 254, 255, 267, 285, 291, 327, 338, 377, 398, 422, 431, 477, 486, 528, 530, 677, 680, 693, 694, 753, 761, 806, 811], "ζ = 1/2": [33, 33, 48, 48, 86, 86, 95, 95, 106, 106, 118, 118, 153, 153, 175, 175, 239, 239, 244, 244, 262, 262, 288, 288, 330, 330, 389, 389, 427, 427, 481, 481, 529, 529, 679, 679, 694, 694, 757, 757, 809, 809]}, "(0, ζ, 0)": {"ζ = 0": [0, 0, 0, 32, 56, 81, 96, 96, 104, 110, 116, 147, 154, 172, 174, 206, 207, 221, 246, 254, 261, 262, 269, 283, 322, 347, 370, 412, 420, 432, 476, 488, 507, 566, 676, 677, 681, 705, 738, 787, 798, 804], "ζ = 1/2*": [27, 48, 72, 79, 80, 94, 98, 99, 112, 116, 121, 124, 151, 167, 177, 192, 218, 220, 235, 236, 255, 257, 267, 286, 335, 337, 365, 406, 428, 445, 469, 483, 517, 566, 671, 679, 681, 702, 737, 782, 792, 814], "ζ = 1": [38, 63, 71, 74, 77, 95, 112, 113, 120, 123, 137, 149, 155, 172, 173, 184, 200, 207, 231, 240, 247, 254, 260, 293, 330, 339, 364, 401, 439, 446, 459, 480, 525, 567, 670, 676, 681, 701, 738, 778, 791, 819]}, "(0, 0, ζ)": {"ζ = 0": [0, 0, 0, 32, 56, 81, 96, 96, 110, 116, 121, 125, 155, 171, 174, 206, 207, 232, 245, 254, 261, 267, 269, 283, 292, 326, 381, 402, 420, 445, 476, 507, 530, 539, 676, 677, 694, 705, 746, 763, 798, 804], "ζ = 1/2": [35, 63, 71, 73, 86, 91, 92, 93, 110, 122, 128, 128, 146, 149, 156, 183, 224, 226, 226, 229, 261, 262, 274, 290, 312, 326, 377, 389, 422, 431, 495, 515, 518, 562, 671, 679, 684, 702, 737, 770, 798, 807], "ζ = 1": [38, 63, 71, 74, 77, 95, 112, 113, 120, 123, 137, 149, 155, 172, 173, 184, 200, 207, 231, 240, 247, 254, 260, 293, 330, 339, 364, 401, 439, 446, 459, 480, 525, 567, 670, 676, 681, 701, 738, 778, 791, 819]}}, "density_of_states": {"bin_width_cm-1": 50, "percent_of_modes": [3, 14, 13, 9, 10, 9, 5, 5, 5, 4, 4, 2, 0, 9, 3, 4, 4]}, "mean_frequency_cm-1": 332, "mean_frequency_by_element_cm-1": {"Ba": 94, "Ga": 255, "O": 429}, "debye_temperature_of_the_mean_frequency_K": 636, "widest_gap_cm-1": 100, "branch_groups": [{"branches": 26, "range_cm-1": [0, 347], "kinetic_energy_percent": {"O": 41, "Ga": 36, "Ba": 23}}, {"branches": 2, "range_cm-1": [364, 412], "kinetic_energy_percent": {"O": 64, "Ga": 36}}, {"branches": 2, "range_cm-1": [420, 446], "kinetic_energy_percent": {"O": 75, "Ga": 24}}, {"branches": 4, "range_cm-1": [459, 570], "kinetic_energy_percent": {"O": 78, "Ga": 22}}, {"branches": 4, "range_cm-1": [670, 705], "kinetic_energy_percent": {"O": 89, "Ga": 11}}, {"branches": 4, "range_cm-1": [733, 819], "kinetic_energy_percent": {"O": 93}}], "zero_point_energy_meV_per_atom": 61.7, "vibrational_free_energy_meV_per_atom": {"50 K": 61, "100 K": 58, "200 K": 45, "298 K": 24, "600 K": -77, "1000 K": -266}, "vibrational_entropy_J_per_K_mol_atoms": {"50 K": 2.8, "100 K": 7.9, "200 K": 16.9, "298 K": 24.1, "600 K": 39.2, "1000 K": 51.3}, "isochoric_heat_capacity_J_per_K_mol_atoms": {"50 K": 4.9, "100 K": 10.1, "200 K": 16.2, "298 K": 19.5, "600 K": 23.2, "1000 K": 24.3}, "isochoric_specific_heat_at_298_K_J_per_g_K": 0.4, "mean_on_site_force_constant_N_per_m": {"Ba": 89, "Ga": 386, "O": 227}, "rms_displacement_along_one_axis_at_298_K_Å": null, "rms_displacement_along_one_axis_at_0_K_Å": null, "rms_displacement_by_axis_at_298_K_Å": null}, "structure": {"cell": {"a": 8.887, "b": 9.323, "c": 5.334}, "sites": [["Ba", "4b", 0.25, 0.0035, 0], ["Ga", "8c", 0.053, 0.3276, 0.0229], ["O", "4a", 0, 0, 0.6642], ["O", "4b", 0.25, 0.3007, 0.1188], ["O", "8c", 0.0398, 0.3248, 0.6795]], "relaxed_in": "r²SCAN", "starting_structure": "a calculated one from the Open Quantum Materials Database"}, "ground_state": {"method": "r²SCAN", "program": "dft", "energy_above_hull_meV_per_atom": 11, "magnetic_order": "none"}, "notes_on_the_results": {"notes": ["No mode is imaginary at the wavevectors that were calculated. Between them the interpolation dips to 10i cm⁻¹ in a few modes, which is probably its own error. Calculated directly at q = (0, 0, 1/2), where it gave 9i, the lowest mode is 35 cm⁻¹.", "The zone's boundary is listed only where a wave doubles the cell. The softest mode there has 40% of its kinetic energy on Ga, 38% on O and 21% on Ba, and moves the atoms mostly along b. O moves furthest.", "The displacements are unsettled and may be far off, and the sums at 50 to 200 K are less sure than the rest, since they rest on the longest waves, which the interpolation makes too soft.", "The dispersion's lines are in the reciprocal axes of the conventional cell, and run from Γ up to the wave that doubles the primitive cell. A point with * is interpolated, which is least sure for the lowest branches, and can make a real mode imaginary. At ζ = 0 the longitudinal modes have their shift for that direction. Here the interpolation may well make the lowest modes too soft.", "The remaining notes are on the crystal's structure and ground state.", "The crystal lies 11 meV per atom above another structure of this formula, one built by analogy with a form of BaFe₂O₄, in space group Cmc2_1."]}, "run_times": {"this_property": ["r²SCAN single point, 26 runs (14 atoms): from 16 s to 35 s (both of those: 64 k-points) on 4 vCPUs (AMD EPYC), summing to 10 min.", "r²SCAN single point, 90 runs: from 9 s (28 atoms, 32 k-points) to 48 s (56 atoms, 3×3×3 k-mesh) on 16 vCPUs (AMD EPYC), summing to 27 min.", "r²SCAN DFPT permittivity and Born charges with their ground state (14 atoms, 48 k-points, further k-points of its own for the field's response): 17 s on 16 vCPUs (AMD EPYC).", "phonopy, phonon spectrum and thermal properties from given force constants (14 atoms): 9 s on 4 vCPUs (Intel Xeon).", "phonopy, phonon density of states from given force constants (14 atoms): 4 s on 4 vCPUs (Intel Xeon).", "phonopy, phonon dispersion from given force constants (14 atoms): 2 s on 4 vCPUs (Intel Xeon).", "Together these used 7.9 vCPU-hours."]}}